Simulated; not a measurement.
{"formula": "YZnB5O10", "space_group": "P2_1/c", "property": "orbital make-up of the electronic states", "method": {"name": "r²SCAN, with Löwdin's projections of the states", "program": "our DFT code", "known_error": "In our tests on 61 crystals, our DFT code and VASP agreed within 0.05 eV on a centre and 1 point on a share nine times in ten, but another choice of orbitals often changes a share by 10 to 60% of itself, and typically moves a centre by 0.1 eV, or by 0.3 for an early metal's d and 0.7 for a metal's p."}, "notes": ["Our DFT code projects the states on free atoms' orbitals, made orthogonal by Löwdin's method, and our own script averages over energy, so counts and shares are approximate.", "A shell's centre is the mean energy of the middle 80% of its filled states, over all its element's atoms, and its marks are the means around their 10% and 90% points. Its count includes its share of the bonds, so a formally empty shell has one too.", "What a shell has below the lowest energy that is counted, as in the 2s bands of N, O and F, is left out, so its count can be short.", "In our tests against measurement (in arXiv:1505.05245 and arXiv:2007.11150), r²SCAN put the d states of Zn and Cd 1.6 to 3.2 eV too high.", "Energies are from the valence-band top, and states are counted down to −12 eV, or −17 for Zn 3d. A shell may have gaps between its marks, so its centre is a mean and needn't be a level. Weight in a distant band can pull a mark far out, and the centre too.", "The shares of the highest filled and the lowest empty state are means over any states that are degenerate with them. Those within 0.3 eV can differ, since a flatter band nearby can outweigh that state.", "The d shell of Y is wide enough to take in part of the neighbours' states, so its weight in the filled states can be too high.", "The remaining notes are on the crystal's structure and ground state.", "The gap in r²SCAN is typically 20 to 30% too narrow, by our tests."], "caution": "Some of these results are doubtful; see the notes after them.", "values": {"filled_shells": {"Y 4d": {"electrons_per_atom": 1.1, "centre_eV": -2.95, "lower_mark_eV": -6.1, "upper_mark_eV": -1.0}, "Zn 3d": {"electrons_per_atom": 10.0, "centre_eV": -3.91, "lower_mark_eV": -5.1, "upper_mark_eV": -2.0}, "B 2p": {"electrons_per_atom": 1.1, "centre_eV": -5.27, "lower_mark_eV": -7.5, "upper_mark_eV": -2.3}, "O 2p": {"electrons_per_atom": 4.9, "centre_eV": -3.11, "lower_mark_eV": -7.2, "upper_mark_eV": -0.5}}, "shares_within_0.3_eV_of_the_valence_band_top_percent": {"O 2p": 91, "Zn 3d": 6, "B 2p": 1, "Y 4d": 1, "the rest": 2}, "shares_within_0.3_eV_of_the_conduction_band_bottom_percent": {"Y 4d": 11, "B 2p": 9, "O 2p": 9, "the rest": 71}, "shares_of_the_highest_filled_state_percent": {"O 2p": 86, "Zn 3d": 11, "Y 4d": 1, "B 2p": 1, "the rest": 2}, "shares_of_the_lowest_empty_state_percent": {"Y 4d": 9, "B 2p": 8, "O 2p": 7, "the rest": 76}}, "structure": {"cell": {"a": 8.54, "b": 7.599, "c": 12.257, "beta": 130.39}, "sites": [["Y", "4e", 0.056, 0.1824, 0.2408], ["Zn", "4e", 0.4789, 0.5908, 0.8728], ["B", "4e", 0.085, 0.6756, 0.6034], ["B", "4e", 0.151, 0.6027, 0.9906], ["B", "4e", 0.28, 0.0315, 0.0573], ["B", "4e", 0.3366, 0.5734, 0.254], ["B", "4e", 0.4768, 0.1878, 0.9119], ["O", "4e", 0.0248, 0.732, 0.9769], ["O", "4e", 0.0967, 0.1086, 0.9212], ["O", "4e", 0.116, 0.5565, 0.871], ["O", "4e", 0.1865, 0.7021, 0.2249], ["O", "4e", 0.2349, 0.5308, 0.6506], ["O", "4e", 0.3056, 0.532, 0.1219], ["O", "4e", 0.3118, 0.0927, 0.801], ["O", "4e", 0.3286, 0.6249, 0.5094], ["O", "4e", 0.4225, 0.1521, 0.4303], ["O", "4e", 0.4577, 0.1483, 0.1396]], "relaxed_in": "r²SCAN", "starting_structure": "a calculated one from the Open Quantum Materials Database"}, "ground_state": {"method": "r²SCAN", "program": "our DFT code", "energy_above_hull_meV_per_atom": 0, "magnetic_order": "none"}, "notes_on_the_results": {"notes": ["The rest of the states lies in shells that aren't named, such as most elements' outer s, or in no orbital, as between the atoms. At the conduction-band bottom it is so large that the named shells are a poor description. Most metals' empty p shells aren't projected on, so their neighbours' counts and shares take in part of that weight."]}, "run_times": {"this_property": ["Our DFT code, r²SCAN single point with density of states (68 atoms, 36 k-points, 336-point k-mesh for the density of states): 3.1 min on 16 vCPUs (AMD EPYC)."]}}